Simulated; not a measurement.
{"material": "amorphous SiO₂/largely crystalline HfO₂ with an oxide layer of 75% Lu and 25% V", "family": "dipole layers between amorphous silica and largely crystalline hafnia", "design": {"dopant": "Lu", "codopant": "V", "share": 25}, "added_cations_1e14_per_cm2": {"Lu": 5.44, "V": 1.81}, "method": "Learned potentials made this structure. NEP89 quenched the two films, and PET-MAD relaxed them, and then, with every mass set to 25 u, melted the middle of the stack at 5000 K, held it at 3200 K for 4.5 ps, cooled it to 1400 K in 9 ps and then to 100 K, and relaxed it. r²SCAN at 500 eV (PAW, Γ point, dipole correction) then relaxed it for up to 12 steps, towards 0.12 eV/Å. Atoms tagged 0 stayed where the potentials put them, and those tagged 2 moved as one body. The undoped stacks' and crystalline oxides' values were calculated beforehand in the DFT code, with the same PAW files. A threshold shift is the vacuum step of a blank, which is the same stack with a layer of HfO₂, less this stack's.", "check_against_measurements": "This method missed its check: for six elements, differences between mean shifts were 0.32 V off, where 0.25 was allowed and predicting no change gives 0.44. That supports a large change's direction, and not its size. The other quantities are unchecked. No measured shift was compared for Lu. No measured shift was compared for V.", "limits": "There is no silicon channel, gate metal or fixed charge, and the layer was put at the interface by hand. The potentials have no explicit long-range electrostatics. PET-MAD's energies favour large dipoles more than r²SCAN's do, so it probably exaggerates differences between layers. The slab's free faces can set its gap. The melt's height is fixed by an assumed volume for each oxide, which the added thickness mostly repeats.", "note": "This is one small glass. Its step scatters from glass to glass by 0.6 to 1.2 V, depending on the layer, so only the mean of many is a prediction. A state's shares are as the DFT code divides it among the atoms, and another division would give other shares.", "zero_of_the_shifts": "The blank only adds HfO₂ to HfO₂, which should shift nothing, yet its vacuum step lies 0.26 ± 0.05 V from that of the stack with no layer, for an unknown cause. So the zero of these shifts is unsure by about that much, and those from the blank were mostly more negative than the measured ones. This layer's mean shift is negative from the blank and positive from the stack with no layer, so the calculation doesn't show which way it moves a threshold.", "threshold_shift_of_all_cells_V": {"mean": -0.107, "standard_error": 0.081, "cells": 127, "mean_from_the_stack_with_no_layer": 0.166}, "r2SCAN": {"vacuum_step_hafnia_less_silica_eV": -0.787, "slab_gap_eV": 2.536, "highest_filled_state_shares": {"O": 0.93, "Si": 0.0, "Hf": 0.05, "Lu": 0.02, "V": 0.0}, "lowest_empty_state_shares": {"O": 0.26, "Si": 0.01, "Hf": 0.01, "Lu": 0.0, "V": 0.71}, "threshold_shift_V": -0.552, "largest_force_left_eV_per_angstrom": 0.094, "dopants": {"Lu": {"effective_coordination_number": 5.18, "oxygen_bond_angstrom": 2.192, "share_of_its_oxygens_on_Si": 0.37, "share_of_its_oxygens_on_Hf": 0.78}, "V": {"effective_coordination_number": 4.31, "oxygen_bond_angstrom": 1.773, "share_of_its_oxygens_on_Si": 0.3, "share_of_its_oxygens_on_Hf": 0.6}}, "Si_O_Si_bridges": 41, "oxygens_on_one_Si": 14, "O_O_bonds": 0}, "structure_from_the_learned_potentials": {"cell_angstrom": [10.5, 10.5, 30.0], "elements": "O Si O O O O Si O O O Si O O O Si O O Si O Si O Si O O O Si O Si Si O Si Si O O O O Si O O O O O Si O O O O O Si Si Si Si O O O O O O O O Si O O Si Si Si O O Si O Si O Hf O O O Hf Hf Hf O O O Hf Hf O O O Hf Hf O O Hf O O O O Hf O O Hf Hf Hf O O O O O O Hf O Hf O O O O O Hf O Hf Hf O Hf O Hf O O O O O O Hf O Hf O O O O O Hf Hf O O O O Lu Lu O O O O V Lu O Lu O Lu O O O O V O O O O Lu", "tags": "1010111101100101101110101000101111011100001000010010101001000001011011002222222111221221121211111221122211222111212121212121212122112212121112111111111111111111111111", "positions_angstrom": [[0.062, 0.163, 12.841], [9.276, 6.598, 9.084], [1.371, 10.384, 10.639], [2.996, 5.014, 5.367], [7.676, 2.867, 11.355], [5.596, 6.625, 14.065], [1.434, 5.959, 12.131], [7.012, 4.476, 13.608], [1.563, 6.036, 7.098], [8.732, 6.285, 10.536], [0.206, 0.796, 11.346], [9.256, 2.443, 7.652], [2.486, 1.594, 9.092], [5.091, 1.771, 13.326], [8.118, 1.306, 7.541], [7.96, 6.911, 12.883], [4.24, 4.634, 12.706], [5.619, 5.34, 8.638], [3.818, 0.943, 11.262], [2.839, 0.371, 10.106], [1.8, 5.284, 13.555], [3.418, 9.474, 7.622], [0.88, 2.306, 11.298], [8.483, 7.932, 8.566], [7.951, 6.417, 15.364], [4.455, 5.193, 6.07], [5.246, 6.572, 5.708], [1.819, 4.564, 6.435], [5.122, 0.559, 12.237], [4.248, 5.209, 7.728], [7.981, 0.386, 17.46], [1.319, 3.6, 10.389], [2.836, 6.384, 11.371], [0.749, 4.944, 11.055], [0.328, 7.123, 9.031], [9.275, 4.694, 12.566], [7.086, 6.106, 14.023], [2.943, 3.802, 10.654], [0.644, 3.569, 8.939], [4.739, 2.2, 7.785], [10.146, 8.079, 6.657], [4.772, 8.794, 7.046], [9.165, 6.243, 12.074], [6.522, 4.073, 8.119], [7.016, 1.912, 6.507], [3.622, 9.763, 9.224], [6.17, 6.789, 8.166], [6.506, 0.542, 11.35], [5.922, 2.996, 7.028], [5.887, 7.631, 6.793], [7.665, 1.392, 10.586], [8.675, 8.676, 7.141], [2.238, 5.162, 16.174], [8.685, 10.321, 7.189], [9.212, 0.813, 10.712], [0.257, 4.085, 6.332], [2.465, 3.141, 6.956], [0.13, 6.942, 12.419], [2.119, 8.528, 7.475], [7.323, 1.287, 8.956], [10.026, 3.853, 7.785], [3.101, 0.407, 6.888], [5.366, 3.873, 5.768], [8.101, 3.581, 12.786], [0.922, 7.451, 7.537], [9.991, 2.614, 14.803], [10.161, 1.13, 15.524], [9.201, 5.213, 8.186], [3.876, 5.098, 11.213], [5.129, 5.323, 10.193], [3.167, 1.871, 7.636], [7.318, 8.254, 6.303], [9.673, 2.425, 23.103], [8.318, 9.428, 24.563], [3.067, 5.924, 24.573], [8.317, 5.924, 24.565], [9.685, 5.923, 23.096], [7.016, 4.172, 24.202], [9.685, 9.426, 23.094], [9.258, 5.977, 20.94], [8.609, 9.427, 17.098], [6.7, 6.26, 20.521], [1.771, 7.674, 24.203], [7.022, 7.675, 24.194], [1.778, 5.64, 20.446], [8.259, 0.688, 22.613], [5.868, 2.426, 24.631], [3.939, 5.714, 14.733], [8.208, 7.23, 17.173], [3.009, 4.167, 22.622], [4.932, 5.653, 16.518], [1.763, 0.676, 24.21], [5.599, 4.279, 19.456], [1.246, 0.45, 19.401], [3.347, 4.722, 18.477], [6.475, 7.934, 18.197], [7.922, 7.743, 20.627], [0.615, 2.425, 24.633], [5.538, 4.172, 22.818], [5.308, 9.289, 19.276], [3.313, 4.256, 20.478], [4.433, 5.925, 23.101], [0.289, 4.172, 22.82], [5.877, 5.93, 24.623], [9.091, 7.688, 19.031], [9.706, 2.009, 20.943], [3.022, 7.677, 22.619], [5.537, 0.679, 22.818], [4.421, 2.426, 23.11], [4.284, 2.362, 20.907], [0.229, 2.383, 19.244], [4.199, 5.963, 21.062], [5.878, 9.423, 24.624], [4.559, 10.349, 15.832], [5.548, 7.676, 22.807], [7.518, 5.537, 18.173], [7.016, 0.677, 24.202], [6.84, 0.286, 18.704], [4.432, 9.426, 23.102], [2.884, 0.813, 20.468], [3.059, 2.428, 24.591], [2.825, 7.438, 20.522], [8.26, 4.166, 22.614], [7.768, 4.572, 20.076], [0.626, 5.928, 24.627], [4.138, 7.599, 18.994], [3.067, 9.428, 24.575], [1.88, 2.738, 20.318], [0.289, 0.679, 22.819], [3.008, 0.688, 22.624], [5.407, 6.005, 18.369], [1.273, 7.998, 19.435], [1.764, 4.172, 24.209], [8.31, 2.426, 24.582], [7.272, 1.385, 16.442], [0.3, 7.675, 22.81], [7.289, 2.532, 20.233], [8.273, 7.677, 22.609], [8.129, 0.72, 20.523], [3.543, 9.421, 14.51], [9.398, 9.558, 20.828], [0.625, 9.422, 24.626], [4.471, 2.687, 17.262], [4.203, 0.47, 19.0], [5.537, 2.2, 19.024], [2.997, 2.833, 13.237], [4.774, 9.654, 12.937], [6.687, 9.411, 20.754], [8.744, 2.441, 13.736], [3.838, 9.384, 20.925], [0.905, 0.463, 14.362], [0.106, 6.074, 19.181], [9.864, 3.937, 15.655], [5.346, 1.754, 15.52], [1.669, 2.882, 17.537], [0.386, 5.671, 15.333], [9.2, 0.948, 18.531], [0.953, 2.514, 14.055], [9.655, 4.072, 19.124], [10.183, 6.686, 17.035], [2.993, 3.771, 17.017], [3.705, 3.467, 15.104], [1.361, 9.581, 15.163], [2.596, 0.708, 13.826], [3.136, 7.508, 14.775], [10.386, 9.415, 18.802]]}, "structure_after_r2SCAN": {"cell_angstrom": [10.5, 10.5, 30.0], "elements": "O Si O O O O Si O O O Si O O O Si O O Si O Si O Si O O O Si O Si Si O Si Si O O O O Si O O O O O Si O O O O O Si Si Si Si O O O O O O O O Si O O Si Si Si O O Si O Si O Hf O O O Hf Hf Hf O O O Hf Hf O O O Hf Hf O O Hf O O O O Hf O O Hf Hf Hf O O O O O O Hf O Hf O O O O O Hf O Hf Hf O Hf O Hf O O O O O O Hf O Hf O O O O O Hf Hf O O O O Lu Lu O O O O V Lu O Lu O Lu O O O O V O O O O Lu", "tags": "1010111101100101101110101000101111011100001000010010101001000001011011002222222111221221121211111221122211222111212121212121212122112212121112111111111111111111111111", "positions_angstrom": [[0.075, 0.004, 12.776], [9.276, 6.598, 9.084], [1.328, 10.318, 10.545], [2.996, 5.014, 5.367], [7.614, 2.691, 11.375], [5.623, 6.466, 14.101], [1.471, 5.769, 12.186], [7.009, 4.291, 13.591], [1.563, 6.036, 7.098], [8.81, 6.301, 10.559], [0.168, 0.691, 11.304], [9.256, 2.443, 7.652], [2.486, 1.594, 9.092], [5.137, 1.52, 13.294], [8.118, 1.306, 7.541], [7.951, 6.728, 12.87], [4.324, 4.447, 12.678], [5.619, 5.34, 8.638], [3.756, 0.887, 11.28], [2.8, 0.346, 10.088], [1.856, 4.921, 13.5], [3.418, 9.474, 7.622], [0.815, 2.216, 11.248], [8.483, 7.932, 8.566], [8.032, 6.134, 15.306], [4.455, 5.193, 6.07], [5.246, 6.572, 5.708], [1.819, 4.564, 6.435], [5.086, 0.354, 12.171], [4.248, 5.209, 7.728], [7.981, 0.004, 17.392], [1.307, 3.523, 10.389], [2.862, 6.261, 11.45], [0.748, 4.883, 11.032], [0.328, 7.123, 9.031], [9.25, 4.509, 12.461], [7.1, 5.91, 14.01], [2.931, 3.719, 10.655], [0.644, 3.569, 8.939], [4.739, 2.2, 7.785], [10.146, 8.079, 6.657], [4.772, 8.794, 7.046], [9.194, 6.091, 12.098], [6.522, 4.073, 8.119], [7.016, 1.912, 6.507], [3.622, 9.763, 9.224], [6.17, 6.789, 8.166], [6.447, 0.349, 11.249], [5.922, 2.996, 7.028], [5.887, 7.631, 6.793], [7.626, 1.251, 10.58], [8.675, 8.676, 7.141], [2.302, 4.906, 16.15], [8.685, 10.321, 7.189], [9.169, 0.668, 10.688], [0.257, 4.085, 6.332], [2.465, 3.141, 6.956], [0.163, 6.715, 12.593], [2.119, 8.528, 7.475], [7.323, 1.287, 8.956], [10.026, 3.853, 7.785], [3.101, 0.407, 6.888], [5.366, 3.873, 5.768], [8.097, 3.407, 12.775], [0.922, 7.451, 7.537], [10.065, 2.438, 14.746], [10.214, 0.944, 15.469], [9.201, 5.213, 8.186], [3.899, 4.984, 11.232], [5.121, 5.275, 10.185], [3.167, 1.871, 7.636], [7.318, 8.254, 6.303], [9.649, 2.006, 23.019], [8.294, 9.009, 24.48], [3.043, 5.505, 24.489], [8.293, 5.505, 24.481], [9.662, 5.504, 23.012], [6.992, 3.753, 24.118], [9.661, 9.007, 23.011], [9.233, 5.571, 20.859], [8.6, 9.057, 16.991], [6.673, 5.864, 20.41], [1.747, 7.255, 24.119], [6.998, 7.256, 24.111], [1.762, 5.227, 20.36], [8.235, 0.269, 22.529], [5.844, 2.007, 24.547], [3.998, 5.447, 14.717], [8.212, 6.883, 17.134], [2.985, 3.748, 22.538], [4.989, 5.331, 16.48], [1.739, 0.257, 24.126], [5.695, 3.849, 19.345], [1.254, 0.051, 19.282], [3.419, 4.375, 18.434], [6.496, 7.558, 18.161], [7.896, 7.343, 20.554], [0.591, 2.006, 24.549], [5.514, 3.753, 22.734], [5.303, 8.892, 19.212], [3.265, 3.839, 20.411], [4.409, 5.506, 23.017], [0.266, 3.753, 22.736], [5.854, 5.511, 24.539], [9.083, 7.315, 18.986], [9.723, 1.589, 20.859], [2.998, 7.258, 22.535], [5.513, 0.26, 22.735], [4.397, 2.007, 23.026], [4.278, 1.952, 20.81], [0.222, 1.973, 19.168], [4.193, 5.533, 20.965], [5.855, 9.004, 24.541], [4.586, 9.989, 15.708], [5.524, 7.257, 22.723], [7.569, 5.168, 18.098], [6.992, 0.258, 24.118], [6.851, -0.128, 18.632], [4.409, 9.007, 23.019], [2.876, 0.401, 20.377], [3.035, 2.009, 24.507], [2.831, 7.028, 20.442], [8.236, 3.747, 22.53], [7.771, 4.152, 19.982], [0.602, 5.509, 24.543], [4.144, 7.209, 18.924], [3.043, 9.009, 24.491], [1.868, 2.315, 20.241], [0.265, 0.26, 22.736], [2.984, 0.269, 22.54], [5.437, 5.613, 18.364], [1.274, 7.6, 19.396], [1.74, 3.753, 24.125], [8.286, 2.007, 24.498], [7.258, 1.015, 16.395], [0.276, 7.256, 22.726], [7.301, 2.104, 20.178], [8.249, 7.258, 22.525], [8.14, 0.299, 20.449], [3.521, 9.122, 14.399], [9.402, 9.151, 20.755], [0.601, 9.003, 24.542], [4.468, 2.322, 17.2], [4.193, 0.063, 18.909], [5.55, 1.782, 18.945], [3.032, 2.627, 13.178], [4.682, 9.421, 12.772], [6.67, 9.013, 20.697], [8.791, 2.283, 13.707], [3.83, 8.977, 20.848], [0.931, 0.249, 14.303], [0.086, 5.675, 19.12], [9.986, 3.777, 15.574], [5.35, 1.424, 15.466], [1.704, 2.589, 17.446], [0.501, 5.538, 15.279], [9.205, 0.557, 18.44], [0.998, 2.275, 13.97], [9.658, 3.659, 19.043], [10.24, 6.455, 17.01], [3.033, 3.471, 16.954], [3.752, 3.216, 15.053], [1.358, 9.314, 15.044], [2.634, 0.485, 13.818], [3.055, 7.197, 14.647], [10.408, 8.995, 18.684]]}, "run_times": ["melt and quench of 2 cells with the learned potential PET-MAD, 64 runs (166 atoms): 2,154 to 5,784 s each on 4 vCPUs (AMD EPYC, Intel Xeon).", "r²SCAN relaxation, 128 runs (166 atoms): 105 to 1,331 s each on 16 vCPUs (AMD EPYC, Intel Xeon).", "HSE06 single point, 4 runs (166 atoms): 448 to 877 s each on 16 vCPUs (AMD EPYC, Intel Xeon)."]}